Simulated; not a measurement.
{"formula": "EuPO4", "space_group": "P2_1/c", "property": "relaxed structure and ground state", "method": {"name": "BEEF-vdW", "program": "VASP 6.6.1", "in_general": "The crystal is relaxed with density functional theory in VASP, a plane-wave PAW code, using BEEF-vdW, a nonlocal van der Waals functional that was trained on molecules, solids and surfaces, with spin. DFT starts from a learned potential's guess (PET-MAD or PET-OMat) where that lies near the starting structure, and from the starting structure too where the guess goes far. A few collinear magnetic orders are tried wherever a moment survives, and the relaxation keeps the starting symmetry unless such an order lowers it. All this is at 0 K, for perfectly ordered crystals, without zero-point energy, spin–orbit coupling or a Hubbard U. VASP gives the energies, forces and stresses, and our own optimiser moves the atoms and the cell, with the stress corrected for the finite cutoff.", "caveats": ["The ground state's runs didn't search the filling of the open d or f shell, so a state of lower energy, perhaps with a gap, may have been missed."]}, "notes": ["Eu's 4f electrons are in the valence. Functionals often place such levels poorly, and we haven't tested BEEF-vdW on them."], "caution": "Some of these results are doubtful; see the notes after them.", "structure": {"cell": {"a": 6.505, "b": 7.063, "c": 8.227, "beta": 126.1}, "sites": [["Eu", "4e", 0.1862, 0.1578, 0.2838], ["P", "4e", 0.3061, 0.6617, 0.1952], ["O", "4e", 0.1192, 0.6682, 0.6169], ["O", "4e", 0.1885, 0.5065, 0.2496], ["O", "4e", 0.336, 0.6016, 0.0291], ["O", "4e", 0.4183, 0.2108, 0.1267]], "relaxed_in": "BEEF-vdW", "starting_structure": "a measured one from the Crystallography Open Database", "before_relaxation": {"space_group": "P2_1/c", "cell": {"a": 6.349, "b": 6.862, "c": 8.017, "beta": 126.26}, "sites": [["Eu", "4e", 0.1839, 0.156, 0.2815], ["P", "4e", 0.3101, 0.6615, 0.1971], ["O", "4e", 0.1184, 0.665, 0.6167], ["O", "4e", 0.1896, 0.5012, 0.2487], ["O", "4e", 0.3373, 0.6022, 0.0257], ["O", "4e", 0.4085, 0.2135, 0.1204]]}}, "values": {"volume_Å3_per_atom": 12.73, "density_g_per_cm3": 5.37, "formation_energy_eV_per_atom": -2.678, "band_gap_eV": 0.0, "magnetic_order": "ferromagnetic", "net_spin_moment_μB_per_formula_unit": 6.0, "largest_atomic_spin_moment_μB": 6.21}, "measured": ["Measured at an unlisted temperature: a = 6.349 Å, b = 6.862 Å, c = 8.017 Å and β = 126.26° (Ni et al., American Mineralogist 80, 21, 1995; COD 9001652). The relaxed volume is 8.4% larger. In the measured cell, the relaxed fractional coordinates put every atom within 0.06 Å of its measured place."], "notes_on_the_results": {"notes": ["Relaxed EuPO₄: space group P2_1/c, 24 atoms in the primitive cell, 12.73 Å³ per atom, 5.37 g/cm³", "Neighbours: Eu has 9 O at 2.46 to 2.83 Å [1 more O at 3.28 Å]. P has 4 O (1 at 1.54 and 3 at 1.55 Å). O1 has 1 P at 1.55 Å and 3 Eu (1 at 2.58, 1 at 2.67 and 1 at 2.83 Å). O2 has 1 P at 1.55 Å and 2 Eu at 2.48 and 2.52 Å. O3 has 1 P at 1.55 Å and 2 Eu at 2.46 and 2.56 Å. O4 has 1 P at 1.54 Å and 2 Eu at 2.47 and 2.53 Å.", "Formation energy: −2.678 eV per atom, from distorted bcc Eu (space group Cmme, antiferromagnetic in BEEF-vdW), black P (space group Cmce; measured enthalpies usually start from red P or else from white P, which lies higher) and O₂ molecules.", "A moment of about 6 μB marks Eu as trivalent, or nearly so. The real trivalent ion has no moment in its ground state, since its orbital moment, which is left out here, cancels its spin. Functionals also tend to put its one empty majority-spin 4f level too low, which can make a gap far too narrow.", "Magnetism: ferromagnetic, with a net moment of 6.00 μB per formula unit (μ₀M = 0.916 T). The moments within atomic spheres, whose radii are about 0.4 of each atom's shortest bond and so grow with it, are Eu 6.21, O1 −0.05, O2 −0.07, O3 −0.07, O4 −0.09 μB.", "This is the lowest state found from nine collinear starts. On the structure relaxed from parallel spins, rougher runs with fewer k-points give the states these energies in meV per Eu, by the share of Eu–Eu pairs that are opposed: parallel, 0; 1/3 at 4.14 Å, half at 4.31 Å and all at 4.39 Å, +27; 1/3 at 4.14 Å, half at 4.31 Å and none at 4.39 Å, +34; 1/3 at 4.14 Å, none at 4.31 Å and none at 4.39 Å, +35; all at 4.14 Å, none at 4.31 Å and all at 4.39 Å, +37. With each relaxed and with the full k-points, the best other state lies 26 meV per Eu higher. The list leaves out further states, from +42 up.", "Band gap (BEEF-vdW): none, so it is a metal. The density of states at the Fermi level, averaged over about 0.1 eV, is 1.15 per eV per atom. Its spin polarisation is 100%, in favour of the majority spin. It is a half-metal: the minority spin has a gap of 4.87 eV, with the Fermi level 0.34 eV above the gap's lower edge."], "on_the_method": {"caveats": ["A moment of about 6 μB marks Eu as trivalent, or nearly so. The real trivalent ion has no moment in its ground state, since its orbital moment, which is left out here, cancels its spin. Functionals also tend to put its one empty majority-spin 4f level too low, which can make a gap far too narrow."]}}, "run_times": {"this_calculation": ["The learned potential PET-OMat, first guess at the structure, which DFT may not use (24 atoms): 8 s on 4 vCPUs (AMD EPYC).", "VASP, BEEF-vdW single point, 16 runs (spin-polarised): from 3.3 min (24 atoms, 16 k-points, light settings) to 7.5 h (48 atoms, 72 k-points) on 32 vCPUs, summing to 20 h.", "The learned potential PET-OMat, finite-difference Hessian to precondition DFT's relaxation, 3 runs: from 11 s (24 atoms) to 18 s (48 atoms) on 4 vCPUs (AMD EPYC), summing to 42 s.", "VASP, BEEF-vdW relaxation, 3 runs (spin-polarised): from 26 min (24 atoms, 72 k-points, 3 steps) to 7.7 h (48 atoms, 36 k-points, 3 steps) on 32 vCPUs, summing to 8.6 h.", "VASP, BEEF-vdW single point with band energies (24 atoms, 144 k-points, bands at 177 k-points, spin-polarised): 46 min on 32 vCPUs (AMD EPYC).", "Together these used 928 vCPU-hours."]}}